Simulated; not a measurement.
{"formula": "LaFeSi2", "space_group": "Cmcm", "property": "Bader charges", "method": {"name": "r²SCAN, with Bader's analysis of the density", "program": "our DFT code", "known_error": "In our tests on over 100 crystals, our DFT code's and VASP's mean charges of an element differed by 0.01 e in the median, and by about 0.3 e at most, in perchlorates, where our DFT code's match a calculation with all the electrons."}, "notes": ["Sites are numbered by element in the order of the structure's list, and are given only where an element's atoms differ by 0.05 e or more.", "A Bader charge is not an oxidation state: in a salt it's usually smaller, and in an alloy it also counts how the atoms share the space.", "Our own script averages the atoms' charges, and gives any maximum of the density on a bond between two like atoms of a non-metal or metalloid to those atoms.", "Electrons between the atoms, as in an electride, count as an atom's unless the density has a maximum there.", "The remaining notes are on the crystal's structure and ground state.", "r²SCAN puts the magnetic metals Cr, Fe and Co too low in energy beside many of their compounds, so one that has been made can seem unstable, most of all where that element is among its competing phases.", "r²SCAN can give a metal moments that are too large, or that the real one lacks, and can choose the wrong order."], "caution": "The crystal's structure or ground state is in some doubt; see the notes after the results.", "structure": {"cell": {"a": 4.224, "b": 17.221, "c": 4.092}, "sites": [["La", "4c", 0, 0.1051, 0.25], ["Fe", "4c", 0, 0.7498, 0.25], ["Si", "4c", 0, 0.3158, 0.25], ["Si", "4c", 0, 0.4632, 0.25]], "relaxed_in": "r²SCAN", "starting_structure": "a calculated one from the Materials Project"}, "values": {"mean_charges_e": {"La": 1.45, "Fe": -0.09, "Si": -0.68}, "charges_of_unlike_sites_e": {"Si1": -0.56, "Si2": -0.8}, "mean_basin_volumes_Å3": {"La": 21.1, "Fe": 14.0, "Si": 19.6}}, "ground_state": {"method": "r²SCAN", "program": "our DFT code", "energy_above_hull_meV_per_atom": 3, "magnetic_order": "antiferromagnetic"}, "notes_on_the_results": {"notes": ["The remaining notes are on the crystal's structure and ground state.", "An estimate puts this formula's other structure higher. It rests on a stored DFT result in our DFT code's r²SCAN.", "In its magnetic order, a distortion strains the crystal by up to 0.8%, which is averaged out in the structure that is given."]}, "run_times": {"this_property": ["Our DFT code, r²SCAN single point with Bader charges (16 atoms, 350 k-points, spin-polarised): 2.8 min on 16 vCPUs (Intel Xeon)."]}}